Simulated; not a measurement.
{"formula": "Ga4BiAs3", "space_group": "Amm2", "property": "relaxed structure and formation energy", "method": {"name": "r²SCAN+rVV10", "program": "dft", "known_error": "On compounds with a large volume per atom in our tests, it missed measured formation enthalpies by 0.06 eV per atom and volumes by 1.7% on average. Its competing phases and elements may have used any of our builds. Put on one zero, their energies agreed within 0.13 meV per atom in nine of ten, but about one magnetic run in fifty ended in another state."}, "notes": ["A learned potential took the relaxation's first steps, and DFT finished it. No distortion of lower symmetry was looked for, except any that an order of spins or orbitals brings, so the crystal may be unstable against one.", "The values with spin–orbit coupling rest on a further run, with no atom moved. All the others leave it out.", "The hull is built from a list of measured and predicted phases of these elements, in the same method. Most of those were relaxed by a learned potential and then loosely by DFT, which in a few left the potential's cell as it was.", "Without spin–orbit coupling, which lowers free atoms of Tl, Pb, Bi and Po, the cohesive energy is too high.", "A label such as Ga1 counts that element's sites, in the structure's order.", "The relaxed crystal is itself among the listed phases, one from the Materials Project."], "caution": "Some of these results are doubtful; see the notes after them.", "values": {"formation_energy_eV_per_atom": -0.27, "energy_above_hull_meV_per_atom": 61, "cohesive_energy_eV_per_atom": 3.25, "band_gap_eV": 0.0, "states_at_fermi_level_per_eV_per_atom": 0.01, "unenhanced_sommerfeld_coefficient_mJ_per_K2_per_mol_of_atoms": 0.02, "density_g_per_cm3": 6.01, "volume_Å3_per_atom": 24.63, "magnetic_order": "none", "formation_energy_with_spin_orbit_eV_per_atom": -0.262, "band_gap_with_spin_orbit_eV": 0.0, "states_at_fermi_level_with_spin_orbit_per_eV_per_atom": 0.012, "dimensions_of_bonding": 3, "is_polar": true, "nearest_neighbours_Å": {"Ga–As": 2.43, "Ga–Bi": 2.62}, "neighbours": {"Ga1": "2 As at 2.43 Å and 2 Bi at 2.62 Å [GaAs₂Bi₂ tetrahedron, angles 103 to 116°]", "Ga2": "4 As (2 at 2.51 and 2 at 2.53 Å) [GaAs₄ tetrahedron]", "Ga3": "3 As (1 at 2.47 and 2 at 2.48 Å) and 1 Bi at 2.65 Å [GaAs₃Bi tetrahedron]", "Bi": "4 Ga (2 at 2.62 and 2 at 2.65 Å) [tetrahedron, angles 103 to 111°]", "As1": "4 Ga (2 at 2.47 and 2 at 2.51 Å)", "As2": "4 Ga (1 at 2.43, 2 at 2.48 and 1 at 2.53 Å)"}, "shortest_distances_of_other_pairs_Å": {"Ga–Ga": 3.9}, "lowest_mixture_of_other_formulas": [{"formula": "GaAs", "space_group": "F-43m", "share_of_atoms": 0.75, "formation_energy_eV_per_atom": -0.441, "structure_is_from": "the Materials Project"}, {"formula": "Bi", "share_of_atoms": 0.125}, {"formula": "Ga", "share_of_atoms": 0.125}], "energy_above_that_mixture_meV_per_atom": 61}, "structure": {"cell": {"a": 4.104, "b": 8.231, "c": 11.665}, "sites": [["Ga", "2a", 0, 0, 0], ["Ga", "2a", 0, 0, 0.4841], ["Ga", "4e", 0.5, 0.2371, 0.2298], ["Bi", "2b", 0.5, 0, 0.8603], ["As", "2b", 0.5, 0, 0.3599], ["As", "4d", 0, 0.2495, 0.6109]], "relaxed_in": "r²SCAN+rVV10", "before_relaxation": {"source": "a calculated one from the Alexandria database", "space_group": "Amm2", "cell": {"a": 4.179, "b": 8.393, "c": 11.889}, "sites": [["Ga", "2a", 0, 0, 0], ["Ga", "2a", 0, 0, 0.4835], ["Ga", "4e", 0.5, 0.2369, 0.2295], ["Bi", "2b", 0.5, 0, 0.8596], ["As", "2b", 0.5, 0, 0.3593], ["As", "4d", 0, 0.2497, 0.6104]]}}, "notes_on_the_results": {"notes": ["The states at the Fermi level are averaged over about 0.1 eV. The mesh of k-points doesn't resolve so few, so they and the Sommerfeld coefficient are only rough.", "Through its 2 As, Ga1 shares corners with 6 Ga (Ga–As–Ga 105 to 112°). Through its 4 As, Ga2 shares corners with 12 Ga (Ga–As–Ga 110 to 112°). Through its 3 As, Ga3 shares corners with 9 Ga (Ga–As–Ga 104 to 112°). That count leaves out Bi.", "The formation energy is relative to α-Ga, rhombohedral Bi and grey As.", "Another structure of this formula, one from the Materials Project in space group P-43m, lies 4 meV per atom below the crystal, which counts as a tie, and has nearly the same volume.", "No moments survive from a start with parallel spins.", "Any gap is under 0.05 eV, as the valence and conduction bands touch or nearly do.", "With spin–orbit coupling any gap is at most 0.03 eV.", "Its bands, in r²SCAN+rVV10, touch or overlap only slightly, and that functional can close a real gap."]}, "run_times": {"relaxation_and_ground_state": ["The learned potential PET-MAD, first guess at the structure, which DFT may not use (8 atoms): 11 s on 4 vCPUs (AMD EPYC).", "r²SCAN+rVV10 single point, 5 runs (8 atoms): from 6 s (54 k-points, light settings) to 22 s (432 k-points) on 4 vCPUs (AMD EPYC), summing to 71 s.", "r²SCAN+rVV10 relaxation (8 atoms, 96 k-points, 5 steps): 16 s on 4 vCPUs (AMD EPYC).", "r²SCAN+rVV10 single point with band energies, 2 runs (8 atoms, 240 k-points): 13 s (bands at 185 k-points) and 29 s (bands at 609 k-points) on 16 vCPUs (AMD EPYC).", "r²SCAN+rVV10 single point with band energies, 3 runs (8 atoms, 240 k-points): from 17 s (bands at 36 k-points) to 20 s (bands at 16 k-points) on 4 vCPUs (AMD EPYC), summing to 55 s.", "r²SCAN+rVV10 single point with density of states (8 atoms, 96 k-points, 768-point k-mesh for the density of states): 10 s on 16 vCPUs (AMD EPYC).", "r²SCAN+rVV10+SOC single point with density of states (8 atoms, 96 k-points, 768-point k-mesh for the density of states): 83 s on 16 vCPUs (AMD EPYC).", "r²SCAN+rVV10+SOC single point with band energies (8 atoms, 96 k-points, bands at 12 k-points): 14 s on 16 vCPUs (AMD EPYC).", "Together these used 50 vCPU-minutes."]}}